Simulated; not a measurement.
{"formula": "Cu3MnO6", "space_group": "Cmmm", "property": "magnetocrystalline anisotropy and orbital moments", "method": {"name": "r²SCAN with spin–orbit coupling, by second variation with a local stand-in for r²SCAN's exchange–correlation kernel in the spins' response", "program": "dft", "known_error": "On 20 ferromagnetic metals in our tests, given their measured structures and orders, it had the measured easy direction for 15 and the anisotropy constant within a factor of two for 10, but another order can reverse its sign."}, "notes": ["These values belong to the calculated collinear order, which may well not be the real one, and another order would have others.", "The finest k-mesh has 4,096 points, with 66 empty bands and a smearing of 0.1 eV.", "The remaining notes are on the crystal's structure and ground state.", "r²SCAN+U can choose the wrong magnetic order, or give one to a crystal that really has none."], "caution": "The crystal's structure or ground state is in some doubt; see the notes after the results.", "values": {"anisotropy_constant_MJ_per_m3": null}, "structure": {"cell": {"a": 6.947, "b": 9.611, "c": 2.968}, "sites": [["Cu", "2a", 0, 0, 0], ["Cu", "4f", 0.25, 0.25, 0.5], ["Mn", "2b", 0.5, 0, 0], ["O", "4j", 0, 0.3665, 0.5], ["O", "8p", 0.1917, 0.1267, 0]], "relaxed_in": "r²SCAN+U (U = 3 eV on Cu and 1.7 eV on Mn)", "starting_structure": "a calculated one from the Alexandria database"}, "ground_state": {"method": "r²SCAN+U", "program": "dft", "energy_above_hull_meV_per_atom": 162, "magnetic_order": "ferrimagnetic", "kind_of_order_is_decided_in_this_method": false}, "notes_on_the_results": {"notes": ["None of the figures below is given as a value, since it is an oxide or a halide that comes out as a metal, which is often false and then spoils the anisotropy.", "Spin–orbit coupling is added to the collinear state by second variation. In r²SCAN the spin moments within atomic spheres are Cu1 −0.05, Cu2 −0.87, Mn 3.26, O1 −0.29, O2 −0.25 μB. This calculation leaves out the U, so its moments and gap differ from the ground state's. The magnetic atoms are taken to be those of Cu2 and Mn.", "The easiest direction comes out as a. Spins along c cost 0.115 meV per magnetic atom more, and along b, the hardest, 0.148. The barrier between the first two is K = 0.56 MJ/m³.", "Orbital moments within atomic spheres, in second variation, with the spins along a and then along c, and positive where parallel to the atom's spin: Cu2 0.055 and 0.051; Mn −0.019 and −0.007; O1 −0.002 and −0.002 μB.", "In the calculated order, spins are parallel out to 2.97 Å, and opposed in all of the Cu2–Mn pairs at 3.32 Å and in none of the Cu2–Cu2 pairs at 3.47 Å. An element's sites are numbered as they come in the structure. The real crystal's pattern can be another.", "The remaining notes are on the crystal's structure and ground state.", "The crystal comes out as a metal with its U, which suits insulators: a U favours moments, and an order of charges or orbitals that would open a gap can be missed."]}, "run_times": {"this_property": ["r²SCAN single point with force-theorem magnetic anisotropy, 2 runs (10 atoms, 512 k-points, spin-polarised): 68 s and 2.5 min (4,096-point k-mesh for the non-self-consistent bands) on 16 vCPUs (Intel Xeon).", "pymatgen, Ewald sums of magnetic dipoles: 1 s on 4 vCPUs (AMD EPYC).", "Together these used 58 vCPU-minutes."]}}